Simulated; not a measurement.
{"formula": "SrS3", "space_group": "Aea2", "property": "point defect", "of": {"defect": "Cl on S's site", "site": ["S", "8b", 0.1394, 0.1673, 0.6405]}, "method": {"name": "r²SCAN+rVV10 supercell at one k-point, searched from several starting structures in PBEsol, corrected for its size, and set against HSE06's band edges", "program": "VASP 6.6.1, with our DFT code for the band edges and the permittivity, and pydefect 0.10.1 for the correction", "known_error": "Twenty donors' levels were 0.15 eV from measured ones on average, but the seven deeper than 0.1 eV were 0.4 off and the worst 1.4, and localised holes were up to 0.8 eV too deep; formation energies were 0.5 eV off for Schottky and Frenkel pairs, nearly all in halides, and a like calculation of neutral oxygen vacancies was 0.8 eV off."}, "notes": ["Only the nearest neighbours are listed, so longer bonds may be left out.", "The remaining notes are on the crystal's structure and ground state.", "A real form can lie above another if it is made at high pressure or temperature. DFT can also misrank two forms, as r²SCAN puts rutile above anatase, and hcp Co above bcc.", "The gap in r²SCAN+rVV10 is typically 20 to 30% too narrow, by our tests."], "caution": "Some of these results are doubtful; see the notes after them.", "values": {"host_band_gap_eV": 2.02, "stable_charges": [0, -1], "further_charges_may_be_stable": true, "transition_levels": [{"charges": "0/-1", "above_valence_band_eV": 0.27, "below_conduction_band_eV": 1.75, "kind": "hole localised at the defect"}], "formation_energy_with_fermi_level_at_valence_band_top_eV": {"0": 0.77, "-1": 1.04}, "formation_energy_with_fermi_level_in_mid_gap_eV": 0.02, "growth_for_these_energies": {"favours_the_defect": "most", "chemical_potentials_from_elements_at_0_K_eV": {"Cl": -1.9, "S": 0.0}, "in_equilibrium_with": ["the phases into which the crystal would decompose, in its place", "elemental S", "solid SrS from the Materials Project", "solid SrCl₂ from the Materials Project"]}, "unpaired_electrons": {"0": 1, "-1": 0}, "capture_of_a_carrier": {"charge_before": 0, "captures": "electron", "zero_phonon_line_eV": 1.75, "relaxation_energy_eV": 0.5, "mean_phonon_energy_meV": 28, "huang_rhys_factor": 18.0, "classical_barrier_to_nonradiative_capture_eV": 0.79, "emission_peak_if_radiative_eV": 1.25, "emission_width_at_300_K_eV": 0.4}}, "structure": {"cell": {"a": 6.825, "b": 8.121, "c": 7.088}, "sites": [["Sr", "4a", 0, 0, 0], ["S", "4a", 0, 0, 0.4635], ["S", "8b", 0.1394, 0.1673, 0.6405]], "relaxed_in": "r²SCAN+rVV10", "starting_structure": "a calculated one from the Materials Project"}, "ground_state": {"method": "r²SCAN+rVV10", "program": "our DFT code", "energy_above_hull_meV_per_atom": 22, "magnetic_order": "none"}, "notes_on_the_results": {"notes": ["Charges from +1 to −1 were calculated, in a supercell of 48 atoms whose images lie 10.6 Å apart. There, at one mean-value k-point, away from Γ, VASP relaxed ten defect structures with PBEsol, and then, with r²SCAN+rVV10, the best at each charge that the defect held. A relaxation stops, often at its first step in the second functional, once it is predicted to gain under 4 meV more in the first or 8 meV in the second, and that gain is counted. One that runs out of steps may have up to 50 meV left. The size correction (after Kumagai and Oba) uses a static permittivity of 8.0 to 15.8 by axis. Of two sites it is on the one that is lowest at a charge of +1, by 1.44 eV in PBEsol. Its other charges were started only there, and on another site its levels may differ.", "Aligned by the mean electrostatic potential, HSE06's valence-band top lies 0.41 eV below r²SCAN+rVV10's, and its conduction-band bottom 0.34 eV above r²SCAN+rVV10's, whose gap is 1.27 eV with the supercell's settings. Unless it is said below, a deep level stays put while those edges move, so its depth changes by that edge's shift.", "At the level (0/−1) the hole is localised on a single S (one with 1 S and 3 Sr neighbours). Its energy is taken from the orbital that it empties, in the distorted cell with that orbital filled, since r²SCAN would spread it out, and moves with the valence-band top from r²SCAN to HSE06. It isn't known whether the defect can turn positive, since no starting structure put a second hole into the first one's distortion.", "At a charge of −1, it has 4 Sr at 2.94 to 3.14 Å and 6 S at 3.22 to 3.50 Å, where S had 1 S at 2.08 Å and 3 Sr at 2.98 to 3.04 Å, and lies 1.0 Å off the site. At a charge of 0 the defect has the localised hole. 47% of its orbital is on one S, with 34% in all on three more S, up to 4.9 Å away. The first S's bond to S, of 2.10 Å, shortens by 0.07 Å, and its 3 bonds to Sr, of 3.00 to 3.35 Å, lengthen by between 0.07 and 0.21 Å.", "These energies put the crystal 22 meV per atom above its competing phases of other formulas, which is within the functional's error, so it is taken as level with them, which narrows the chemical potentials' range or fixes them.", "At a charge of 0 the defect can capture an electron from the conduction-band bottom, which frees 1.75 eV. The atoms then move, by 4.7 amu^½ Å in mass-weighted distance, and give 0.50 eV to phonons, so the emission peaks at 1.25 eV. Of that relaxation, 0.19 eV is the correction for the cell's size, mostly for the ions' polarisation beyond it. The motion and its forces are only those within the cell. By the forces that set off that motion, the phonons' mean energy is 28 meV, and so the Huang–Rhys factor is 18. That makes the band 0.28 eV wide at half its height in the cold, and 0.40 eV at 300 K. The two states' parabolas cross 0.79 eV up, which is the classical barrier to capture without light. Any error in HSE06's gap passes into these energies. Stiff modes rule the phonons' mean energy, so the Huang–Rhys factor is a lower bound. The electron is taken from its band's edge, though by this method it first traps itself in this crystal, by at least 0.64 eV, which would lower the zero-phonon line by as much. In our tests in GaN, this method's emission peaks were 0.15 to 0.9 eV too low.", "Cl₂ is taken as no richer than at 1000 K and 1 bar, and all else is at 0 K. With the Fermi level less than 0.99 eV below the conduction-band bottom its energy is below zero, so it would form until it had pushed the Fermi level back. The supercell's shape and volume were held, and the strain around this Cl reaches its images, so the formation energies may be too high or too low.", "The remaining notes are on the crystal's structure and ground state.", "Another structure of this formula, one built by analogy with a form of BaS₃, in space group P-42_1m, lies 10 meV per atom below the crystal."]}, "run_times": {"this_property": ["Our DFT code, r²SCAN single point, 2 runs (8 atoms): 5 s (60 k-points) and 8 s (192 k-points) on 4 vCPUs.", "Our DFT code, r²SCAN single point with band energies (8 atoms, 60 k-points, bands at 79 k-points): 7 s on 16 vCPUs (Intel Xeon).", "Our DFT code, r²SCAN single point with band energies (8 atoms, 60 k-points, bands at 15 k-points): 7 s on 4 vCPUs (AMD EPYC 9R45).", "Our DFT code, HSE06 single point with band energies (8 atoms, 108 k-points, bands at 2 k-points): 58 s on 16 vCPUs (AMD EPYC).", "Our DFT code, r²SCAN single point with band energies (8 atoms, 108 k-points, bands at 4 k-points): 9 s on 4 vCPUs (AMD EPYC).", "Our DFT code, r²SCAN DFPT Γ-point phonons, permittivity and Born charges with their ground state (8 atoms, 128 k-points, further k-points of its own for the field's response): 31 s on 16 vCPUs (AMD EPYC).", "Our DFT code, r²SCAN DFPT Γ-point phonons with their ground state (8 atoms, 500 k-points): 40 s on 16 vCPUs (AMD EPYC).", "pydefect, finite-size charge corrections, 15 runs: 2 to 4 s each on 4 vCPUs, summing to 38 s.", "Its runs, timed or not, include those on the perfect crystal, and any on an element, but not those behind its hull of competing phases."]}}